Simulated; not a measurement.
{"formula": "RbTl2UI6", "space_group": "R3", "property": "Bader charges", "method": {"name": "r²SCAN+U (U = 1 eV on uranium), with Bader's analysis of the density", "program": "our DFT code", "known_error": "In our tests on over 100 crystals, our DFT code's and VASP's mean charges of an element differed by 0.01 e in the median, and by about 0.3 e at most, in perchlorates, where our DFT code's match a calculation with all the electrons."}, "notes": ["A Bader charge is not an oxidation state: in a salt it's usually smaller, and in an alloy it also counts how the atoms share the space.", "Our own script averages the atoms' charges, and gives any maximum of the density on a bond between two like atoms of a non-metal or metalloid to those atoms.", "The values leave out spin–orbit coupling.", "The remaining notes are on the crystal's structure and ground state.", "The ground state's moments on uranium are the spins alone, without the orbital moments that spin–orbit coupling brings. The real moments on uranium, and their order, may be quite different, or they may vanish.", "In our tests on UO₂, CeO₂ and CeF₃, the gap in r²SCAN+U was about 1 to 3 eV too narrow (against the measured gaps in Chen and Kaltsoyannis, J. Phys. Chem. C 126, 11426, 2022; Lukens et al., Chemical Science, 2023; and Itoh et al., Journal of Luminescence, 2009).", "With spin–orbit coupling a gap in r²SCAN+U is usually too narrow, so it needn't be nearer the real one than the gap without.", "r²SCAN+U can choose the wrong magnetic order, or give one to a crystal that really has none."], "caution": "The crystal's structure or ground state is in some doubt; see the notes after the results.", "structure": {"cell": {"a": 8.762, "c": 22.82}, "sites": [["Rb", "3a", 0, 0, 0], ["Tl", "3a", 0, 0, 0.1956], ["Tl", "3a", 0, 0, 0.7095], ["U", "3a", 0, 0, 0.5118], ["I", "9b", 0.0478, 0.3497, 0.1036], ["I", "9b", 0.0586, 0.6812, 0.2655]], "relaxed_in": "r²SCAN+U (U = 1 eV on uranium)", "starting_structure": "a calculated one from the Alexandria database"}, "values": {"mean_charges_e": {"Rb": 0.85, "Tl": 0.63, "U": 1.89, "I": -0.67}, "mean_basin_volumes_Å3": {"Rb": 30.9, "Tl": 35.3, "U": 24.7, "I": 56.3}}, "ground_state": {"method": "r²SCAN+U", "program": "our DFT code", "energy_above_hull_meV_per_atom": 32, "magnetic_order": "ferromagnetic", "kind_of_order_is_decided_in_this_method": false}, "notes_on_the_results": {"notes": ["The basins leave out 8% of the cell, where the density is under 0.001 electrons per bohr³.", "The remaining notes are on the crystal's structure and ground state.", "The magnetic order is undecided, since the lowest states are too close to rank with confidence. The spins lie 8.8 Å or more apart and hardly couple, so they would be paramagnetic at all but the lowest temperatures.", "The gap depends on the order: in r²SCAN+U and on the same k-points, another state, with opposed spins and no net moment, has a gap that is 0.08 eV wider."]}, "run_times": {"this_property": ["Our DFT code, r²SCAN+U single point with Bader charges (10 atoms, 128 k-points, spin-polarised): 65 s on 16 vCPUs (Intel Xeon)."]}}